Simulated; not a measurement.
{"material": "amorphous SiO₂/largely crystalline HfO₂ with an oxide layer of 75% La and 25% Zr", "family": "dipole layers between amorphous silica and largely crystalline hafnia", "design": {"dopant": "La", "codopant": "Zr", "share": 25}, "added_cations_1e14_per_cm2": {"La": 5.44, "Zr": 1.81}, "method": "Learned potentials made this structure. NEP89 quenched the two films, and PET-MAD relaxed them, and then, with every mass set to 25 u, melted the middle of the stack at 5000 K, held it at 3200 K for 4.5 ps, cooled it to 1400 K in 9 ps and then to 100 K, and relaxed it. r²SCAN at 500 eV (PAW, Γ point, dipole correction) then relaxed it for up to 12 steps, towards 0.12 eV/Å. Atoms tagged 0 stayed where the potentials put them, and those tagged 2 moved as one body. The undoped stacks' and crystalline oxides' values were calculated beforehand in the DFT code, with the same PAW files. A threshold shift is the vacuum step of a blank, which is the same stack with a layer of HfO₂, less this stack's.", "check_against_measurements": "This method missed its check: for six elements, differences between mean shifts were 0.32 V off, where 0.25 was allowed and predicting no change gives 0.44. That supports a large change's direction, and not its size. The other quantities are unchecked. No measured shift was compared for Zr.", "limits": "There is no silicon channel, gate metal or fixed charge, and the layer was put at the interface by hand. The potentials have no explicit long-range electrostatics. PET-MAD's energies favour large dipoles more than r²SCAN's do, so it probably exaggerates differences between layers. The slab's free faces can set its gap. The melt's height is fixed by an assumed volume for each oxide, which the added thickness mostly repeats.", "note": "This is one small glass. Its step scatters from glass to glass by 0.6 to 1.2 V, depending on the layer, so only the mean of many is a prediction. A state's shares are as the DFT code divides it among the atoms, and another division would give other shares.", "zero_of_the_shifts": "The blank only adds HfO₂ to HfO₂, which should shift nothing, yet its vacuum step lies 0.26 ± 0.05 V from that of the stack with no layer, for an unknown cause. So the zero of these shifts is unsure by about that much, and those from the blank were mostly more negative than the measured ones.", "threshold_shift_of_all_cells_V": {"mean": -0.582, "standard_error": 0.071, "cells": 128, "mean_from_the_stack_with_no_layer": -0.317}, "r2SCAN": {"vacuum_step_hafnia_less_silica_eV": -0.662, "slab_gap_eV": 4.22, "highest_filled_state_shares": {"O": 0.94, "Si": 0.05, "Hf": 0.0, "La": 0.01, "Zr": 0.0}, "lowest_empty_state_shares": {"O": 0.5, "Si": 0.02, "Hf": 0.21, "La": 0.1, "Zr": 0.17}, "threshold_shift_V": -0.509, "largest_force_left_eV_per_angstrom": 0.101, "dopants": {"La": {"effective_coordination_number": 5.3, "oxygen_bond_angstrom": 2.425, "share_of_its_oxygens_on_Si": 0.29, "share_of_its_oxygens_on_Hf": 0.58}, "Zr": {"effective_coordination_number": 5.96, "oxygen_bond_angstrom": 2.119, "share_of_its_oxygens_on_Si": 0.0, "share_of_its_oxygens_on_Hf": 0.92}}, "Si_O_Si_bridges": 45, "oxygens_on_one_Si": 6, "O_O_bonds": 0}, "structure_from_the_learned_potentials": {"cell_angstrom": [10.5, 10.5, 29.0], "elements": "O O O O O Si Si O O O O O O O Si O O Si O O O Si Si Si Si O O Si O O O Si O Si O O O O O O O Si O O O Si O Si O O Si Si O O Si O Si O O Si Si O O O Si O Si O O Si O Si Hf Hf Hf Hf Hf O O O O Hf O O Hf O Hf Hf Hf O O O O Hf O Hf O O O O O O O O O O O O O O O Hf Hf O Hf O Hf O O O Hf O Hf O O O O Hf O Hf O Hf Hf Hf O O O O O O O O O Hf O O O O O O O O La O O O Zr La La O La La Zr O La", "tags": "111011110011111000011110100010110000011011011000010000010010110001100001212121212122212122111222111222212211211212212212111122111111212212212211111111111111111111111", "positions_angstrom": [[9.45, 6.379, 11.651], [3.194, 6.24, 11.883], [2.178, 4.824, 9.86], [6.349, 4.383, 5.538], [6.638, 8.795, 9.239], [3.457, 7.802, 11.606], [3.359, 4.86, 11.025], [2.738, 8.664, 12.767], [3.03, 7.819, 5.89], [0.044, 4.913, 8.268], [7.757, 8.375, 11.584], [6.636, 3.425, 9.273], [1.515, 7.537, 17.136], [4.746, 4.935, 10.229], [1.227, 9.357, 12.837], [4.617, 9.996, 6.059], [5.6, 1.878, 5.544], [1.66, 4.864, 8.325], [2.139, 3.711, 7.292], [3.013, 3.762, 12.095], [7.252, 4.78, 11.123], [5.56, 1.414, 11.514], [2.492, 9.228, 9.128], [7.954, 4.515, 5.802], [6.287, 4.955, 9.808], [3.749, 8.804, 8.239], [10.024, 2.492, 7.224], [2.183, 3.877, 5.672], [4.744, 1.986, 10.179], [4.959, 3.397, 7.618], [10.401, 0.23, 9.8], [8.049, 3.275, 10.973], [3.728, 3.622, 5.242], [8.817, 10.15, 5.938], [9.662, 0.844, 5.207], [1.021, 2.878, 5.076], [1.15, 9.013, 8.237], [5.882, 10.345, 11.222], [6.553, 6.249, 8.915], [2.187, 6.271, 7.73], [7.063, 2.058, 11.407], [1.185, 0.9, 10.611], [5.723, 0.973, 8.017], [9.49, 8.314, 9.578], [2.583, 8.133, 10.299], [6.803, 7.678, 8.089], [1.872, 5.429, 5.263], [10.202, 9.527, 8.721], [5.679, 7.827, 6.92], [1.053, 2.454, 10.713], [5.149, 3.364, 5.99], [10.038, 2.383, 5.596], [9.385, 9.998, 7.44], [8.171, 4.303, 7.418], [5.798, 0.552, 6.435], [2.46, 0.219, 9.757], [9.48, 3.697, 8.166], [8.848, 3.365, 5.056], [0.018, 8.705, 11.944], [4.233, 8.568, 6.725], [6.356, 8.88, 10.85], [9.078, 3.286, 9.682], [7.244, 10.468, 6.055], [8.555, 5.945, 5.286], [9.135, 7.288, 6.005], [1.387, 0.342, 12.167], [5.458, 2.382, 8.785], [8.223, 7.359, 7.364], [0.26, 7.228, 6.183], [1.817, 6.752, 6.218], [8.934, 8.699, 5.204], [9.364, 7.893, 11.155], [1.015, 1.31, 23.508], [5.049, 8.234, 19.8], [3.61, 3.06, 22.423], [7.802, 6.643, 18.822], [8.858, 6.56, 22.4], [3.862, 3.171, 20.216], [2.493, 4.809, 22.127], [3.585, 3.328, 16.32], [7.738, 4.811, 22.115], [2.675, 3.076, 18.408], [4.98, 3.064, 23.896], [7.423, 10.054, 23.933], [6.275, 1.309, 23.519], [1.121, 9.973, 19.491], [3.611, 6.562, 22.42], [9.409, 9.337, 15.266], [8.856, 10.06, 22.399], [2.167, 3.058, 23.944], [8.741, 4.787, 14.338], [1.088, 4.085, 14.274], [9.12, 6.521, 20.349], [6.275, 4.81, 23.516], [10.225, 3.06, 23.875], [1.019, 4.808, 23.51], [9.308, 0.858, 14.722], [3.773, 1.361, 18.278], [1.154, 1.706, 18.003], [5.02, 1.316, 21.938], [5.02, 8.31, 21.936], [7.424, 6.56, 23.931], [2.166, 6.56, 23.936], [3.84, 6.548, 20.275], [7.739, 8.31, 22.112], [10.267, 1.314, 21.918], [9.067, 1.361, 18.194], [9.154, 3.092, 20.145], [10.268, 8.314, 21.92], [3.824, 8.178, 18.228], [6.38, 6.483, 20.232], [6.276, 8.308, 23.515], [5.345, 4.264, 16.515], [7.423, 3.061, 23.933], [1.019, 8.311, 23.507], [1.112, 6.644, 19.87], [3.608, 10.063, 22.419], [4.979, 10.063, 23.891], [8.942, 7.43, 14.881], [2.164, 10.061, 23.94], [10.464, 8.38, 19.845], [6.371, 3.123, 19.548], [5.074, 1.344, 19.774], [6.575, 5.192, 17.971], [10.226, 6.561, 23.874], [4.979, 6.562, 23.896], [1.36, 4.736, 18.051], [5.272, 4.827, 19.832], [10.362, 10.024, 16.872], [0.002, 1.506, 16.272], [4.013, 4.918, 18.207], [0.057, 4.771, 19.782], [8.856, 3.061, 22.4], [0.008, 1.332, 19.736], [2.492, 1.312, 22.125], [10.267, 4.808, 21.922], [9.143, 10.05, 20.225], [2.494, 8.314, 22.126], [5.018, 4.815, 21.937], [4.2, 10.028, 20.328], [10.223, 10.066, 23.873], [7.739, 1.31, 22.121], [6.584, 0.467, 18.985], [8.043, 9.927, 18.173], [7.703, 9.736, 16.274], [5.104, 7.944, 11.409], [9.198, 8.1, 18.307], [5.893, 4.87, 14.77], [1.788, 1.156, 15.518], [9.127, 4.991, 18.281], [1.203, 3.069, 20.025], [0.758, 9.262, 14.346], [7.519, 6.326, 13.497], [9.389, 3.196, 16.355], [9.02, 3.202, 12.254], [6.678, 2.806, 16.662], [8.012, 3.192, 18.204], [7.853, 2.709, 14.415], [2.295, 9.9, 17.338], [6.69, 8.367, 18.618], [0.481, 4.312, 12.016], [2.988, 2.568, 14.145], [2.553, 6.526, 18.422], [4.946, 1.688, 12.944], [10.422, 5.339, 15.827]]}, "structure_after_r2SCAN": {"cell_angstrom": [10.5, 10.5, 29.0], "elements": "O O O O O Si Si O O O O O O O Si O O Si O O O Si Si Si Si O O Si O O O Si O Si O O O O O O O Si O O O Si O Si O O Si Si O O Si O Si O O Si Si O O O Si O Si O O Si O Si Hf Hf Hf Hf Hf O O O O Hf O O Hf O Hf Hf Hf O O O O Hf O Hf O O O O O O O O O O O O O O O Hf Hf O Hf O Hf O O O Hf O Hf O O O O Hf O Hf O Hf Hf Hf O O O O O O O O O Hf O O O O O O O O La O O O Zr La La O La La Zr O La", "tags": "111011110011111000011110100010110000011011011000010000010010110001100001212121212122212122111222111222212211211212212212111122111111212212212211111111111111111111111", "positions_angstrom": [[9.506, 6.381, 11.571], [3.192, 6.231, 11.87], [2.203, 4.842, 9.841], [6.349, 4.383, 5.538], [6.654, 8.815, 9.221], [3.482, 7.782, 11.552], [3.383, 4.863, 10.994], [2.805, 8.695, 12.693], [3.03, 7.819, 5.89], [0.044, 4.913, 8.268], [7.777, 8.359, 11.563], [6.645, 3.422, 9.249], [1.624, 7.51, 16.933], [4.788, 4.956, 10.236], [1.289, 9.381, 12.786], [4.617, 9.996, 6.059], [5.6, 1.878, 5.544], [1.66, 4.864, 8.325], [2.139, 3.711, 7.292], [3.059, 3.726, 12.015], [7.308, 4.716, 11.114], [5.632, 1.388, 11.485], [2.489, 9.225, 9.119], [7.954, 4.515, 5.802], [6.325, 4.945, 9.811], [3.749, 8.804, 8.239], [10.024, 2.492, 7.224], [2.183, 3.877, 5.672], [4.771, 1.97, 10.188], [4.959, 3.397, 7.618], [10.407, 0.231, 9.791], [8.094, 3.206, 10.918], [3.728, 3.622, 5.242], [8.817, 10.15, 5.938], [9.662, 0.844, 5.207], [1.021, 2.878, 5.076], [1.15, 9.013, 8.237], [5.856, 10.292, 11.262], [6.584, 6.259, 8.94], [2.187, 6.271, 7.73], [7.151, 1.942, 11.268], [1.203, 0.924, 10.559], [5.723, 0.973, 8.017], [9.496, 8.315, 9.56], [2.568, 8.107, 10.27], [6.803, 7.678, 8.089], [1.872, 5.429, 5.263], [10.202, 9.527, 8.721], [5.679, 7.827, 6.92], [1.078, 2.479, 10.61], [5.149, 3.364, 5.99], [10.038, 2.383, 5.596], [9.385, 9.998, 7.44], [8.171, 4.303, 7.418], [5.798, 0.552, 6.435], [2.477, 0.222, 9.725], [9.48, 3.697, 8.166], [8.848, 3.365, 5.056], [0.021, 8.737, 11.95], [4.233, 8.568, 6.725], [6.368, 8.854, 10.832], [9.094, 3.225, 9.638], [7.244, 10.468, 6.055], [8.555, 5.945, 5.286], [9.135, 7.288, 6.005], [1.423, 0.363, 12.114], [5.461, 2.38, 8.784], [8.223, 7.359, 7.364], [0.26, 7.228, 6.183], [1.817, 6.752, 6.218], [8.934, 8.699, 5.204], [9.395, 7.905, 11.13], [1.249, 1.305, 23.252], [5.223, 8.234, 19.54], [3.843, 3.055, 22.168], [7.98, 6.636, 18.588], [9.092, 6.555, 22.144], [4.05, 3.167, 19.961], [2.727, 4.804, 21.872], [3.742, 3.304, 16.146], [7.972, 4.806, 21.86], [2.844, 3.046, 18.176], [5.214, 3.059, 23.641], [7.656, 10.05, 23.678], [6.508, 1.304, 23.264], [1.304, 9.952, 19.224], [3.844, 6.557, 22.165], [9.492, 9.321, 15.093], [9.09, 10.055, 22.143], [2.401, 3.053, 23.689], [8.916, 4.758, 14.096], [1.216, 4.102, 14.206], [9.321, 6.52, 20.094], [6.509, 4.805, 23.261], [10.458, 3.055, 23.619], [1.253, 4.803, 23.254], [9.41, 0.838, 14.52], [3.93, 1.332, 18.039], [1.305, 1.697, 17.761], [5.254, 1.311, 21.682], [5.254, 8.305, 21.681], [7.657, 6.555, 23.675], [2.399, 6.556, 23.681], [4.032, 6.544, 20.019], [7.973, 8.304, 21.857], [10.501, 1.308, 21.663], [9.226, 1.374, 17.97], [9.344, 3.098, 19.895], [10.501, 8.309, 21.664], [3.992, 8.171, 17.969], [6.572, 6.47, 19.989], [6.51, 8.303, 23.259], [5.497, 4.25, 16.318], [7.657, 3.056, 23.677], [1.253, 8.306, 23.252], [1.31, 6.635, 19.638], [3.842, 10.058, 22.164], [5.213, 10.058, 23.636], [9.075, 7.376, 14.806], [2.398, 10.056, 23.685], [10.652, 8.356, 19.579], [6.544, 3.128, 19.309], [5.249, 1.337, 19.518], [6.764, 5.186, 17.709], [10.46, 6.556, 23.619], [5.213, 6.557, 23.641], [1.538, 4.73, 17.817], [5.454, 4.829, 19.589], [10.413, 10.032, 16.697], [0.091, 1.507, 16.071], [4.192, 4.929, 17.962], [0.251, 4.759, 19.541], [9.09, 3.056, 22.144], [0.193, 1.313, 19.488], [2.725, 1.308, 21.869], [10.501, 4.804, 21.666], [9.342, 10.041, 19.968], [2.728, 8.309, 21.871], [5.251, 4.81, 21.682], [4.399, 10.021, 20.075], [10.457, 10.061, 23.618], [7.972, 1.305, 21.866], [6.762, 0.491, 18.717], [8.217, 9.921, 17.944], [7.79, 9.748, 16.061], [5.123, 7.888, 11.333], [9.366, 8.076, 18.054], [6.028, 4.849, 14.569], [1.875, 1.113, 15.311], [9.313, 4.994, 18.041], [1.388, 3.052, 19.791], [0.905, 9.231, 14.313], [7.609, 6.288, 13.401], [9.47, 3.186, 16.154], [9.085, 3.084, 12.165], [6.793, 2.778, 16.446], [8.183, 3.19, 17.985], [7.91, 2.652, 14.254], [2.423, 9.881, 17.053], [6.872, 8.369, 18.396], [0.492, 4.316, 12.025], [3.102, 2.552, 14.035], [2.729, 6.518, 18.186], [5.154, 1.75, 12.951], [10.518, 5.401, 15.696]]}, "run_times": ["melt and quench of 2 cells with the learned potential PET-MAD, 64 runs (165 atoms): 2,070 to 5,464 s each on 4 vCPUs (AMD EPYC, Intel Xeon).", "r²SCAN relaxation, 128 runs (165 atoms): 116 to 907 s each on 16 vCPUs (AMD EPYC, Intel Xeon).", "HSE06 single point, 4 runs (165 atoms): 551 to 879 s each on 16 vCPUs (AMD EPYC, Intel Xeon)."]}